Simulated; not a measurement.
{"formula": "SrMg2Ga", "space_group": "P4/nmm", "property": "plasma frequency and Fermi velocity", "method": {"name": "r²SCAN", "program": "The DFT code and BoltzTraP2 26.3.1", "known_error": "In our tests on 28 metals, its plasma frequencies missed the measured ones by 13% in the median and were mostly too high, most of all in the magnets Fe and FeSn, at 1.7 and 2.6 times the measured."}, "notes": ["BoltzTraP2 interpolated the bands from 1536 irreducible k-points. The sums over the Fermi surface are at 300 K, without spin–orbit coupling. The plasma frequency is Drude's, unscreened. All electrons are taken to have one mean free path λ, which isn't calculated. Correlations that make electrons heavier are left out."], "structure": {"origin_choice": 2, "cell": {"a": 4.441, "c": 11.054}, "sites": [["Sr", "2c", 0.25, 0.25, 0.2536], ["Mg", "2a", 0.75, 0.25, 0], ["Mg", "2c", 0.25, 0.25, 0.5752], ["Ga", "2c", 0.25, 0.25, 0.8403]], "relaxed_in": "r²SCAN", "starting_structure": "a calculated one from the Alexandria database"}, "values": {"plasma_frequency_eV": 3.84, "rms_fermi_velocity_1e5_m_per_s": 5.76, "resistivity_times_mean_free_path_1e-16_ohm_m2": 20.7, "lowest_plasma_frequency_eV": 1.92, "highest_plasma_frequency_eV": 4.51, "resistivity_times_mean_free_path_along_best_axis_1e-16_ohm_m2": 15.3, "resistivity_times_mean_free_path_along_worst_axis_1e-16_ohm_m2": 72.1}, "ground_state": {"method": "r²SCAN", "program": "dft", "energy_above_hull_meV_per_atom": 52, "magnetic_order": "none"}, "notes_on_the_results": {"notes": ["The plasma frequency is 4.51 eV in the ab plane and 1.92 along c, with a root mean square of 3.84. On their own k-mesh, these sums have 0.46 states per eV and atom at the Fermi level.", "The resistivity times λ is 15.3 × 10⁻¹⁶ Ω m² in the ab plane and 72.1 along c, with a harmonic mean of 20.7.", "The remaining notes are on the crystal's structure and ground state.", "Another structure of this formula, one from Alexandria in space group Cmcm, lies 45 meV per atom below the crystal."]}, "run_times": {"this_property": ["r²SCAN single point with band energies, 2 runs (8 atoms, 196 k-points): 16 s (bands at 50 k-points) and 31 s (bands at 105 k-points) on 4 vCPUs (Intel Xeon).", "r²SCAN single point with band energies, 7 runs (8 atoms, 196 k-points): from 10 s (bands at 320 k-points) to 71 s (bands at 1,536 k-points) on 16 vCPUs (Intel Xeon), summing to 2.7 min.", "BoltzTraP2, band interpolation and Boltzmann transport, 5 runs (8 atoms): from 5 s (7 bands, 50 irreducible k-points) to 24 s (8 bands, 1,536 irreducible k-points) on 4 vCPUs (AMD EPYC), summing to 52 s.", "Together these used 50 vCPU-minutes."]}}